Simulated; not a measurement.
{"molecule": "SiHFClBr", "what": "The cross section and rate for the ionisation of bromochlorofluorosilane by electrons, with its polarisability, in the gas", "formula": "HBrClFSi", "about": "Each species is calculated as one molecule in vacuum, in its lowest form found. Molecules are chosen to fill series, and some have never been made.", "method": {"structure": "The lowest form found of the neutral, a singlet, from starts that the learned potential OrbMol-v2 proposed. It was relaxed in ωB97X-D3(BJ), in PySCF.", "cross_section": "The binary-encounter-Bethe (BEB) model of Kim and Rudd (Phys. Rev. A 50, 3954), a formula with no fitted constant, on the binding and kinetic energies of Hartree–Fock orbitals from PySCF 2.15.1. Those are in def2-TZVP. The level with the largest share (94%) of the orbital that ωB97X-D3(BJ)'s ion lacks is moved to ωB97M-V's vertical ionisation energy, as is any that lies above that, and the others keep Hartree–Fock's energies, which are often too deep. The rates depend strongly on those levels, so they're rougher than the peak. It's the total over all the ions that a collision gives, but leaves out excitation followed by autoionisation. Orbitals of like energies are listed together. Atoms beyond Ne have that basis uncontracted, and SBKJC core potentials, after Huo and Kim (Chem. Phys. Lett. 319, 576). Ionisation from those cores is left out.", "on_G₀W₀'s_levels": "The same sum, on ωB97X-D3(BJ)'s orbitals in that basis, with their binding energies from PySCF's G₀W₀ (density-fitted, by analytic continuation), and with no level moved. Each estimates a band of the photoelectron spectrum, without spin–orbit coupling, though beyond about 20 eV a real band often breaks up into satellites. Levels that DFT puts deeper than 40 eV only keep DFT's energies, and are marked so. A level's make-up is Löwdin's, in the free atoms' orbitals.", "dipole_and_polarisability": "ωB97M-V without its VV10 term, in PySCF, with all electrons in x2c-TZVPPall and diffuse functions. The polarisability is the electronic part alone, from the dipole in small static fields."}, "checks_against_measurements": ["On 13 measured peak cross sections of main-group molecules (etchants, CO2 and halides of Si, Ga, Ge and Sn), BEB on Hartree–Fock's levels is off by a mean of 1.54 Å² (20.6%), and it misses the limits that were set beforehand (20% in values, 50% in their differences, and 85% of those with the right sign). Its mean signed error is -9.8%, and its largest is 3.71 Å². Its differences between related molecules are 38% off, and 10 of the 11 that are clearly not zero have the right sign. On those 13, BEB on G₀W₀'s levels is off by 22.7%, and misses the limits too. On 7 more (alcohols, oxides of nitrogen and C2H2), which are too few to judge, the two are off by 12.5% and 20.6%, or 16.1% and 19.5% with a rough value for SiMe4.", "The rates, and the cross sections away from the peak, aren't checked.", "On 240 measured photoelectron bands up to 20 eV, of 50 small closed-shell molecules with no metal (matched in order), G₀W₀ is off by a mean of 0.24 eV (1.6%) and at most 1.0 eV, which passes the limit of 3% that was set beforehand. On 58 measured first bands of closed shells, many with heavy atoms, G₀W₀ is off by a mean of 0.15 eV (1.3%) and at most 0.5 eV, which passes the limit of 3% that was set beforehand. Radicals' aren't checked.", "On 16 measured polarisabilities (of hydrides, halides, three metallocenes and OsO4), ωB97M-V is off by a mean of 0.31 Å³ (3.6%), which passes the limit of 6% that was set beforehand, as do its trends. Its mean signed error is -2.2%, and its largest is 0.93 Å³. Its differences between related molecules are 11% off, and 23 of the 23 that are clearly not zero have the right sign."], "vertical_ionisation_energy_eV": {"ωB97M-V": 11.37, "PBE0-D3(BJ)": 11.22, "r²SCAN-D4": 11.1, "B2GP-PLYP-D3(BJ)": 11.41, "CCSD(T)": 11.49}, "Hartree–Fock_orbitals_[binding_eV,kinetic_eV,electrons]": [[12.0, 19.3, 2, "moved to the ionisation energy"], [12.1, 18.9, 2], [13.0, 22.8, 2], [13.6, 23.7, 2], [14.6, 23.4, 2], [15.2, 25.4, 2], [17.9, 34.7, 2], [19.0, 75.2, 4], [21.5, 59.7, 2], [28.9, 13.3, 2], [30.8, 14.1, 2], [44.0, 102.3, 2], [716.1, 1013.4, 2]], "BEB_cross_section_Å²": {"12 eV": 0.0783, "15 eV": 1.05, "20 eV": 3.38, "30 eV": 6.76, "50 eV": 9.55, "70 eV": 10.1, "100 eV": 9.87, "200 eV": 7.82, "500 eV": 4.58, "1000 eV": 2.78}, "its_peak": {"eV": 74, "Å²": 10.2}, "BEB_rate_coefficient_for_Maxwellian_electrons_m³_per_s": {"kT = 2 eV": {"value": 1.4e-16, "with_the_methods'_highest_and_lowest_ionisation_energies": [1.4e-16, 1.5e-16]}, "kT = 3 eV": {"value": 1.5e-15, "with_the_methods'_highest_and_lowest_ionisation_energies": [1.5e-15, 1.6e-15]}, "kT = 5 eV": {"value": 1.2e-14, "with_the_methods'_highest_and_lowest_ionisation_energies": [1.1e-14, 1.2e-14]}, "kT = 10 eV": {"value": 6.6e-14, "with_the_methods'_highest_and_lowest_ionisation_energies": [6.6e-14, 6.7e-14]}}, "on_G₀W₀'s_levels": {"G₀W₀_levels_[binding_eV,kinetic_eV,electrons,make-up]": [[11.6, 20.0, 4, "86% Br 4p"], [12.5, 23.8, 2, "62% Cl 3p, 20% Br 4p"], [13.0, 25.1, 2, "80% Cl 3p"], [13.9, 29.7, 2, "37% Br 4p, 33% Cl 3p"], [14.3, 35.0, 2, "40% Cl 3p, 22% F 2p"], [16.7, 62.8, 4, "68% F 2p"], [16.9, 56.2, 2, "60% F 2p"], [19.4, 46.2, 2, "44% F 2p, 20% Si 3s"], [24.8, 13.7, 2, "76% Br 4s"], [26.2, 14.1, 2, "73% Cl 3s"], [38.0, 102.3, 2, "86% F 2s"], [674.3, 1012.9, 2, "100% F 1s", "DFT's"]], "BEB_cross_section_Å²": {"12 eV": 0.0877, "15 eV": 1.29, "20 eV": 3.84, "30 eV": 7.51, "50 eV": 10.5, "70 eV": 11.1, "100 eV": 10.8, "200 eV": 8.5, "500 eV": 4.97, "1000 eV": 3.01}, "its_peak": {"eV": 73, "Å²": 11.1}, "BEB_rate_coefficient_for_Maxwellian_electrons_m³_per_s": {"kT = 2 eV": 1.7e-16, "kT = 3 eV": 1.7e-15, "kT = 5 eV": 1.3e-14, "kT = 10 eV": 7.4e-14}, "agreement": "Its first level, at 11.56 eV, is 1% above ωB97M-V's vertical ionisation energy without its spin–orbit shift. Its peak is 9% above that on Hartree–Fock's levels, and its rate at kT = 3 eV is 16% above theirs."}, "in_ωB97M-V": {"dipole_moment_D": 1.0, "mean_polarisability_Å³": 8.78}, "atoms_in_ωB97X-D3(BJ)_Å": "Si 0.000 0.000 0.000; H 1.398 0.349 -0.260; F -0.668 -0.503 -1.348; Cl -1.018 1.623 0.650; Br -0.127 -1.605 1.473", "run_times": ["ωB97X-D3(BJ) relaxations of a neutral species, with its vibrations, and its single points in four functionals and with spin–orbit coupling, and its ions at that structure, its Hartree–Fock orbitals and its dipole in small fields, in PySCF (5 atoms): 315 s on 4 vCPUs (Intel Xeon).", "ωB97X-D3(BJ) single points of a neutral and its cation, with the neutral's Hartree–Fock orbitals and G0W0 levels, in PySCF (5 atoms): 51 s on 4 vCPUs (Intel Xeon)."]}